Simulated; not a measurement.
{"formula": "FeSiO3", "space_group": "Pbca", "property": "the elastic constants, and the bulk, shear and Young's moduli", "method": {"name": "small strains, starting from the crystal as relaxed in PBE+U (U = 3.5 eV on Fe)", "program": "our DFT code", "run_in": "PBE+U", "as_run": ["Our DFT code strained the relaxed crystal, in PBE+U."], "in_general": "The cell is strained slightly along each independent direction, its atoms are relaxed, and the elastic constants are read from the stresses, in the ground state's own method and magnetic order. The moduli are Hill's means for a dense polycrystal at 0 K. They say how a perfect crystal gives at first, and nothing of when it yields or breaks. Our DFT code, VASP or ABINIT gives the forces and stresses, and our own scripts fit the constants to them. Outside our DFT code they also relax the atoms, and they correct VASP's stress for its cutoff."}, "notes": ["Our DFT code strained the relaxed crystal, in PBE+U."], "values": {"bulk_modulus_in_GPa": 67, "shear_modulus_in_GPa": 44, "Young's_modulus_in_GPa": 109}, "structure": {"cell": {"a": 5.367, "b": 18.657, "c": 9.287}, "sites": [["Fe", "8c", 0.1082, 0.1247, 0.1512], ["Fe", "8c", 0.1104, 0.1241, 0.5054], ["Si", "8c", 0.0676, 0.726, 0.6633], ["Si", "8c", 0.226, 0.0253, 0.8335], ["O", "8c", 0.0594, 0.6864, 0.162], ["O", "8c", 0.0802, 0.6859, 0.508], ["O", "8c", 0.0589, 0.5509, 0.7143], ["O", "8c", 0.1709, 0.1973, 0.7404], ["O", "8c", 0.2018, 0.5664, 0.9821], ["O", "8c", 0.2287, 0.5627, 0.3357]], "relaxed_in": "PBE+U (U = 3.5 eV on Fe)", "starting_structure": "a measured one from the Crystallography Open Database"}, "notes_on_the_results": {"notes": ["Elastic constants in GPa (atoms relaxed under strains of about 1%, x along a and y in the plane of a and b): C₁₁ = 119, C₁₂ = 36.5, C₁₃ = 23.3, C₂₂ = 150, C₂₃ = 59.7, C₃₃ = 108, C₄₄ = 37.8, C₅₅ = 53.8, C₆₆ = 49.2.", "A polycrystal, by Hill's mean: bulk modulus 66.7 GPa, shear modulus 44.3 GPa, Young's modulus 109 GPa, Poisson's ratio 0.23."]}, "run_times": {"this_calculation": ["Our DFT code, PBE+U relaxation in a fixed cell for the elastic constants, 7 runs (80 atoms, 24 k-points, spin-polarised): from 5.4 min (5 steps) to 18 min (6 steps) on 16 vCPUs, summing to 68 min."]}}